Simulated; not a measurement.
{"formula": "TaNbPt", "space_group": "Fmm2", "property": "Bader charges", "method": {"name": "r²SCAN, with Bader's analysis of the density", "program": "our DFT code", "known_error": "In our tests on over 100 crystals, our DFT code's and VASP's mean charges of an element differed by 0.01 e in the median, and by about 0.3 e at most, in perchlorates, where our DFT code's match a calculation with all the electrons."}, "notes": ["A Bader charge is not an oxidation state: in a salt it's usually smaller, and in an alloy it also counts how the atoms share the space.", "Our own script averages the atoms' charges, and gives any maximum of the density on a bond between two like atoms of a non-metal or metalloid to those atoms.", "Electrons between the atoms, as in an electride, count as an atom's unless the density has a maximum there.", "The values leave out spin–orbit coupling."], "values": {"mean_charges_e": {"Ta": 0.52, "Nb": 0.61, "Pt": -1.12}, "mean_basin_volumes_Å3": {"Ta": 16.1, "Nb": 15.4, "Pt": 19.1}}, "structure": {"cell": {"a": 3.768, "b": 4.18, "c": 12.859}, "sites": [["Ta", "4a", 0, 0, 0], ["Nb", "4a", 0, 0, 0.3223], ["Pt", "4a", 0, 0, 0.6591]], "relaxed_in": "r²SCAN", "starting_structure": "a calculated one from the Alexandria database"}, "ground_state": {"method": "r²SCAN", "program": "our DFT code", "energy_above_hull_meV_per_atom": 83, "magnetic_order": "none"}, "run_times": {"this_property": ["Our DFT code, r²SCAN single point with Bader charges (3 atoms, 4,608 k-points): 46 s on 4 vCPUs (Intel Xeon)."]}}